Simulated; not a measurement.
{"formula": "YRu2", "space_group": "Fd-3m", "property": "magnetocrystalline anisotropy and orbital moments", "method": {"name": "r²SCAN with spin–orbit coupling, by second variation with a local stand-in for r²SCAN's exchange–correlation kernel in the spins' response", "program": "dft", "known_error": "We haven't tested its orbital moments against measurements."}, "notes": ["Orbital moments are means over a site's atoms, within atomic spheres, in second variation, and positive where parallel to the atom's spin.", "The finest k-mesh has 343 points, with 69 empty bands and a smearing of 0.1 eV."], "caution": "The crystal's structure or ground state is in some doubt; see the notes after the results.", "values": {"anisotropy_constant_MJ_per_m3": null, "spin_magnetisation_T": 0.09, "orbital_moments_μB": {"spins along a": {"Ru": 0.021}}}, "structure": {"origin_choice": 2, "cell": {"a": 7.511}, "sites": [["Y", "8a", 0.125, 0.125, 0.125], ["Ru", "16d", 0.5, 0.5, 0.5]], "relaxed_in": "r²SCAN", "starting_structure": "a calculated one from the Open Quantum Materials Database"}, "ground_state": {"method": "r²SCAN", "program": "dft", "energy_above_hull_meV_per_atom": 27, "magnetic_order": "ferromagnetic", "kind_of_order_is_decided_in_this_method": false}, "notes_on_the_results": {"notes": ["Spin–orbit coupling is added to the collinear state by second variation. In r²SCAN the spin moments within atomic spheres are Y −0.05, Ru 0.25 μB.", "The crystal and its order are cubic, so to second order in the coupling no direction is favoured. The fourth-order constant that is left isn't calculated. In a metal it is usually some hundredths of a MJ/m³, but can be much more where an atom has a large orbital moment.", "The remaining notes are on the crystal's structure and ground state.", "The crystal lies 27 meV per atom above another structure of this formula, one from the Materials Project in space group P6_3/mmc.", "The magnetic order is undecided, since the lowest states are too close to rank with confidence. DFT often gives a metal weak moments that the real one lacks, so this one's may not be real."]}, "run_times": {"this_property": ["r²SCAN single point with force-theorem magnetic anisotropy (6 atoms, 7×7×7 k-mesh, spin-polarised): 34 s on 4 vCPUs (Intel Xeon)."]}}